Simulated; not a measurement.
{"formula": "Cu3HfS4", "space_group": "Amm2", "property": "Bader charges", "method": {"name": "r²SCAN, with Bader's analysis of the density", "program": "our DFT code", "known_error": "In our tests on over 100 crystals, our DFT code's and VASP's mean charges of an element differed by 0.01 e in the median, and by about 0.3 e at most, in perchlorates, where our DFT code's match a calculation with all the electrons."}, "notes": ["Sites are numbered by element in the order of the structure's list, and are given only where an element's atoms differ by 0.05 e or more.", "A Bader charge is not an oxidation state: in a salt it's usually smaller, and in an alloy it also counts how the atoms share the space.", "Our own script averages the atoms' charges, and gives any maximum of the density on a bond between two like atoms of a non-metal or metalloid to those atoms.", "Electrons between the atoms, as in an electride, count as an atom's unless the density has a maximum there.", "The values leave out spin–orbit coupling."], "structure": {"cell": {"a": 3.723, "b": 8.407, "c": 9.138}, "sites": [["Cu", "2a", 0, 0, 0], ["Cu", "4e", 0.5, 0.2095, 0.2969], ["Hf", "2a", 0, 0, 0.6523], ["S", "2b", 0.5, 0, 0.4617], ["S", "2b", 0.5, 0, 0.858], ["S", "4d", 0, 0.2042, 0.1605]], "relaxed_in": "r²SCAN", "starting_structure": "a calculated one from the Alexandria database"}, "values": {"mean_charges_e": {"Cu": 0.6, "Hf": 2.2, "S": -1.0}, "charges_of_unlike_sites_e": {"S1": -1.05, "S2": -1.1, "S3": -0.93}, "mean_basin_volumes_Å3": {"Cu": 13.1, "Hf": 12.3, "S": 22.9}}, "ground_state": {"method": "r²SCAN", "program": "our DFT code", "energy_above_hull_meV_per_atom": 43, "magnetic_order": "none"}, "run_times": {"this_property": ["Our DFT code, r²SCAN single point with Bader charges (8 atoms, 640 k-points): 61 s on 4 vCPUs (AMD EPYC)."]}}